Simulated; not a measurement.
{"formula": "Y2ZrRu", "space_group": "Imm2", "property": "Bader charges", "method": {"name": "r²SCAN, with Bader's analysis of the density", "program": "our DFT code", "known_error": "In our tests on over 100 crystals, our DFT code's and VASP's mean charges of an element differed by 0.01 e in the median, and by about 0.3 e at most, in perchlorates, where our DFT code's match a calculation with all the electrons."}, "notes": ["Sites are numbered by element in the order of the structure's list, and are given only where an element's atoms differ by 0.05 e or more.", "A Bader charge is not an oxidation state: in a salt it's usually smaller, and in an alloy it also counts how the atoms share the space.", "Our own script averages the atoms' charges, and gives any maximum of the density on a bond between two like atoms of a non-metal or metalloid to those atoms.", "Electrons between the atoms, as in an electride, count as an atom's unless the density has a maximum there."], "structure": {"cell": {"a": 3.506, "b": 5.241, "c": 10.519}, "sites": [["Y", "2a", 0, 0, 0], ["Y", "2b", 0, 0.5, 0.2035], ["Zr", "2a", 0, 0, 0.4002], ["Ru", "2b", 0, 0.5, 0.7185]], "relaxed_in": "r²SCAN", "starting_structure": "a calculated one from the Alexandria database"}, "values": {"mean_charges_e": {"Y": 1.23, "Zr": 0.04, "Ru": -2.5}, "charges_of_unlike_sites_e": {"Y1": 1.11, "Y2": 1.35}, "mean_basin_volumes_Å3": {"Y": 18.7, "Zr": 26.1, "Ru": 33.1}}, "ground_state": {"method": "r²SCAN", "program": "our DFT code", "energy_above_hull_meV_per_atom": 116, "magnetic_order": "none"}, "run_times": {"this_property": ["Our DFT code, r²SCAN single point with Bader charges (4 atoms, 2,560 k-points): 38 s on 4 vCPUs (AMD EPYC)."]}}